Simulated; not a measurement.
{"formula": "NbVO4", "space_group": "Cmm2", "property": "magnetocrystalline anisotropy and orbital moments", "method": {"name": "r²SCAN with spin–orbit coupling, by second variation with a local stand-in for r²SCAN's exchange–correlation kernel in the spins' response", "program": "dft", "known_error": "On insulators with first-row d³ or high-spin d⁵ ions in our tests, it missed the measured anisotropy by up to 0.35 meV per magnetic atom."}, "notes": ["The finest k-mesh has 2,304 points, with 83 empty bands and a smearing of 0.1 eV.", "An element's sites are numbered as they come in the structure.", "The remaining notes are on the crystal's structure and ground state.", "In our tests on oxides, the gap in r²SCAN with a U missed measured ones by 0.5 eV on average, and was about as often too wide as too narrow.", "r²SCAN+U can choose the wrong magnetic order, or give one to a crystal that really has none."], "caution": "Some of these results are doubtful; see the notes after them.", "structure": {"cell": {"a": 6.504, "b": 6.677, "c": 3.077}, "sites": [["Nb", "2a", 0, 0, 0], ["V", "2b", 0, 0.5, 0.4561], ["O", "4d", 0.3003, 0, 0.9463], ["O", "4e", 0, 0.1953, 0.4558]], "relaxed_in": "r²SCAN+U (U = 1 eV on V)", "starting_structure": "a calculated one from the Materials Project"}, "values": {"anisotropy_constant_MJ_per_m3": null}, "ground_state": {"method": "r²SCAN+U", "program": "dft", "energy_above_hull_meV_per_atom": 34, "magnetic_order": "antiferromagnetic"}, "notes_on_the_results": {"notes": ["None of the figures below is given as a value, since r²SCAN loses the gap that the crystal has in its ground state.", "Spin–orbit coupling is added to the collinear state by second variation. In r²SCAN the spin moments within atomic spheres are V ±1.51, O1 ±0.03 μB. This calculation leaves out the U, so its moments and gap differ from the ground state's.", "The easiest direction comes out as [0.41 1 0]. Spins along [1 −0.39 0] cost 0.0213 meV per magnetic atom more, and along c, the hardest, 0.1808. The barrier between the first two is K = 0.051 MJ/m³, to within about 0.008 from the k-points and their smearing.", "Orbital moments within atomic spheres, in second variation, with the spins along [0.41 1 0] and then along [1 −0.39 0], and positive where parallel to the atom's spin: V −0.066 and −0.058 μB.", "In the calculated order, spins are parallel out to 3.08 Å, and opposed in half of the V–V pairs at 4.66 Å and in half at 5.58 Å. The real crystal's pattern can be another.", "The remaining notes are on the crystal's structure and ground state.", "The crystal lies 34 meV per atom above another structure of this formula, one from OQMD in space group C2/m."]}, "run_times": {"this_property": ["r²SCAN single point with force-theorem magnetic anisotropy, 3 runs (12 atoms, spin-polarised): from 33 s (120 k-points) to 4.0 min (288 k-points, 2,304-point k-mesh for the non-self-consistent bands) on 16 vCPUs (AMD EPYC), summing to 5.9 min.", "pymatgen, Ewald sums of magnetic dipoles: 1 s on 4 vCPUs (AMD EPYC).", "Together these used 94 vCPU-minutes."]}}